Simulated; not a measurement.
{"formula": "FePd2Au", "space_group": "P4/mmm", "property": "optical response and colour of a metal", "method": {"name": "r²SCAN", "program": "dft", "known_error": "In our tests on 21 metals, its reflectance near 633 nm missed the measured one by 4 percentage points in the median, but by 19 to 28 in copper, TiN and AuAl₂, and in an earlier test by 38 in VN."}, "notes": ["The spectrum is that of independent particles, without local fields or spin–orbit coupling. The free electrons' damping isn't calculated, but taken as 0.1 eV. The transitions between bands are smeared by 0.1 eV, and their lifetimes, which would smooth peaks and dips, are left out.", "A reflectance is a flat surface's at normal incidence, and the colour is that of its mirror reflection in daylight. They and ε are means over polarisations. The film is free-standing and has that mean ε, and the sunlight is AM1.5G. The sphere is far smaller than the wavelength, and a value for a range is a mean over photon energy.", "r²SCAN puts the filled d bands of Au too high, so any transitions from them begin too low, in a true metal by some tenths of an eV. These are the figures of the magnetic order that is given, and can change much with that order. The plasma energy and colour can be far off if the moments are false.", "The lowest plasmon is taken as the first energy at which ε₁ rises through zero with an ε₂ under 2, or under 5 if that zero is sharp. The strongest peak of energy loss can lie far higher. Over 8 eV ε₁ often grazes zero, so the plasmon can be many eV wide, and another zero could have counted. Its energy hasn't been tested against measurement.", "The remaining notes are on the crystal's structure and ground state.", "r²SCAN puts the magnetic metals Cr, Fe and Co too low in energy beside many of their compounds, so one that has been made can seem unstable, most of all where that element is among its competing phases.", "r²SCAN can give a metal moments that are too large, or that the real one lacks, and can choose the wrong order."], "structure": {"cell": {"a": 3.984, "c": 3.791}, "sites": [["Fe", "1a", 0, 0, 0], ["Pd", "2e", 0, 0.5, 0.5], ["Au", "1c", 0.5, 0.5, 0]], "relaxed_in": "r²SCAN", "starting_structure": "a calculated one from the Alexandria database"}, "values": {"unscreened_plasma_energy_of_free_electrons_eV": 3.14, "polarisation_of_plasmon_and_onset": "along c", "lowest_plasmon_eV": 21.71, "interband_onset_eV": null, "reflectance_percent": {"450 nm": 64, "550 nm": 69, "633 nm": 68, "650 nm": 69}, "permittivity_at_633_nm": {"ε1": -12, "ε2": 31}, "interband_ε2": {"0.5 eV": 41, "0.75 eV": 70, "1 eV": 58, "1.25 eV": 63, "1.5 eV": 56, "2 eV": 31, "3 eV": 12, "5 eV": 5.1}, "plasmonic_quality_−ε1/ε2_at_633_nm": 0.4, "colour_CIELAB": {"L*": 86, "a*": -1, "b*": 4, "C*": 4}, "sunlight_absorbed_by_an_opaque_piece_percent": 32, "daylight_through_a_10_nm_film_percent": 16, "width_of_hyperbolic_range_eV": null, "absorption_of_a_small_sphere_in_water_um2_per_um3": {"400 to 700 nm": 13, "700 to 1350 nm": 2.5}, "mean_interband_ε2_from_800_to_2500_nm": 60}, "ground_state": {"method": "r²SCAN", "program": "dft", "energy_above_hull_meV_per_atom": 23, "magnetic_order": "antiferromagnetic"}, "notes_on_the_results": {"notes": ["The free electrons' plasma energy is 3.14 eV (3.0 across c and 3.4 along c). The plasmon is given for light polarised along c, where the crystal conducts best. That polarisation's ε₁ first rises through zero at 0.34 eV, but with an ε₂ of 67 that is too damped to count as a plasmon. The lowest zero that is sharp, or has little loss, is the plasmon at 21.71 eV.", "Up to 8 eV, the mean ε₂ of the transitions between bands has a local peak of 74 at 0.8 eV. For light polarised along c, the ε₂ of the transitions between bands is already over 1 at 0.3 eV, the lowest energy that is looked at, so no onset is given. A clear window, in which it stays under 1 just above the plasmon, is looked for only where the plasmon lies under 5 eV.", "At 633 nm, depending on the polarisation, it reflects 67% across c and 71% along c, a contrast of 4 points.", "The absorption of a small sphere of it in water has no strong, clear peak between 0.5 and 5 eV, but rises to 100 μm² per μm³ by 5 eV. The sphere's plasmon needs ε₁ near −3.5 and a small ε₂.", "From 1.17 eV to 1.49 eV, ε₁ is negative for one polarisation and positive for another, and that is the widest of several such stretches. But to count as hyperbolic it has to be larger in size than ε₂ in both, and no such range is 0.05 eV wide. Within that stretch it comes nearest at 1.36 eV, where ε is −1.9 + 67i across c and 8.2 + 58i along c.", "The order of its spins splits polarisations that the structure makes alike, so its contrast between polarisations and any hyperbolic range may owe something to that order, and aren't given as values.", "The remaining notes are on the crystal's structure and ground state.", "The crystal lies 23 meV per atom above another structure of this formula, one from OQMD in space group P4/mmm too but with its atoms arranged differently."]}, "run_times": {"this_property": ["r²SCAN single point with independent-particle optics (8 atoms, 1,728 k-points, 140 bands, k·p interpolation between the k-points, spin-polarised): 3.5 min on 16 vCPUs (AMD EPYC)."]}}